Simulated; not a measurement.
{"material": "amorphous SiO₂/largely crystalline HfO₂ with an oxide layer of 75% Be and 25% Ga", "family": "dipole layers between amorphous silica and largely crystalline hafnia", "design": {"dopant": "Ga", "codopant": "Be", "share": 75}, "added_cations_1e14_per_cm2": {"Be": 5.44, "Ga": 1.81}, "method": "Learned potentials made this structure. NEP89 quenched the two films, and PET-MAD relaxed them, and then, with every mass set to 25 u, melted the middle of the stack at 5000 K, held it at 3200 K for 4.5 ps, cooled it to 1400 K in 9 ps and then to 100 K, and relaxed it. r²SCAN at 500 eV (PAW, Γ point, dipole correction) then relaxed it for up to 12 steps, towards 0.12 eV/Å. Atoms tagged 0 stayed where the potentials put them, and those tagged 2 moved as one body. The undoped stacks' and crystalline oxides' values were calculated beforehand in the DFT code, with the same PAW files. A threshold shift is the vacuum step of a blank, which is the same stack with a layer of HfO₂, less this stack's.", "check_against_measurements": "This method missed its check: for six elements, differences between mean shifts were 0.32 V off, where 0.25 was allowed and predicting no change gives 0.44. That supports a large change's direction, and not its size. The other quantities are unchecked. No measured shift was compared for Be. No measured shift was compared for Ga.", "limits": "There is no silicon channel, gate metal or fixed charge, and the layer was put at the interface by hand. The potentials have no explicit long-range electrostatics. PET-MAD's energies favour large dipoles more than r²SCAN's do, so it probably exaggerates differences between layers. The slab's free faces can set its gap. The melt's height is fixed by an assumed volume for each oxide, which the added thickness mostly repeats.", "note": "This is one small glass. Its step scatters from glass to glass by 0.6 to 1.2 V, depending on the layer, so only the mean of many is a prediction. A state's shares are as the DFT code divides it among the atoms, and another division would give other shares.", "zero_of_the_shifts": "The blank only adds HfO₂ to HfO₂, which should shift nothing, yet its vacuum step lies 0.26 ± 0.05 V from that of the stack with no layer, for an unknown cause. So the zero of these shifts is unsure by about that much, and those from the blank were mostly more negative than the measured ones.", "threshold_shift_of_all_cells_V": {"mean": 0.144, "standard_error": 0.078, "cells": 127, "mean_from_the_stack_with_no_layer": 0.412}, "r2SCAN": {"vacuum_step_hafnia_less_silica_eV": -0.278, "slab_gap_eV": 4.322, "highest_filled_state_shares": {"O": 0.94, "Si": 0.0, "Hf": 0.03, "Ga": 0.01, "Be": 0.02}, "lowest_empty_state_shares": {"O": 0.66, "Si": 0.16, "Hf": 0.08, "Ga": 0.08, "Be": 0.02}, "threshold_shift_V": -1.012, "largest_force_left_eV_per_angstrom": 0.102, "dopants": {"Be": {"effective_coordination_number": 3.14, "oxygen_bond_angstrom": 1.595, "share_of_its_oxygens_on_Si": 0.13, "share_of_its_oxygens_on_Hf": 0.8}, "Ga": {"effective_coordination_number": 3.93, "oxygen_bond_angstrom": 1.862, "share_of_its_oxygens_on_Si": 0.12, "share_of_its_oxygens_on_Hf": 0.88}}, "Si_O_Si_bridges": 48, "oxygens_on_one_Si": 1, "O_O_bonds": 0}, "structure_from_the_learned_potentials": {"cell_angstrom": [10.5, 10.5, 28.0], "elements": "O O O Si O Si Si Si Si O O O Si O O Si O O Si O Si O O Si O Si O Si O Si O O O O O Si O O Si O Si O O O O O O Si O O O O O O O Si O Si Si Si Si O Si O O O O O Si O O O O Hf O Hf Hf O O O O O O O O O Hf Hf O O O Hf O Hf O O O O Hf O Hf O O O Hf O Hf Hf O O O O Hf Hf Hf O Hf Hf O Hf O O O Hf Hf Hf O O O Hf O Hf O O O O O O O O Hf O O O Ga Ga O O O Be O O Be Be Be Be O O O O Be", "tags": "10100111100101111100001100001000111111010101001000010001111010110101010022122122122221112121112222212211211121221221111211112212122111212111122211111111111111111", "positions_angstrom": [[2.985, 5.346, 10.139], [8.64, 5.703, 7.61], [2.171, 9.8, 9.271], [5.654, 4.928, 6.8], [6.681, 10.021, 8.91], [5.969, 0.94, 9.161], [0.648, 4.206, 12.214], [2.672, 6.334, 11.392], [1.637, 4.822, 9.334], [6.353, 4.644, 8.247], [8.553, 8.902, 7.492], [0.783, 2.585, 12.34], [1.719, 0.686, 8.591], [8.217, 0.878, 12.079], [7.657, 6.198, 11.889], [9.243, 10.241, 11.496], [4.592, 0.701, 10.004], [0.287, 0.117, 11.807], [2.967, 1.622, 6.022], [2.766, 3.223, 5.711], [8.082, 9.222, 8.989], [2.188, 3.916, 8.08], [7.865, 7.828, 9.806], [1.301, 1.348, 11.457], [8.873, 7.211, 5.463], [7.969, 4.474, 8.457], [9.904, 9.843, 5.451], [2.728, 4.519, 6.664], [9.572, 4.68, 12.462], [0.227, 0.651, 5.992], [0.451, 7.987, 6.832], [4.494, 1.259, 5.528], [7.304, 3.459, 12.141], [9.109, 10.116, 9.875], [8.384, 4.515, 10.0], [2.778, 8.331, 9.439], [1.32, 1.613, 9.856], [6.235, 8.32, 11.831], [8.563, 2.838, 6.069], [2.853, 1.292, 11.945], [8.208, 5.837, 6.039], [6.89, 1.899, 10.087], [2.876, 1.287, 7.616], [5.564, 1.429, 12.305], [8.455, 3.114, 7.683], [5.592, 3.574, 5.935], [0.69, 4.204, 14.117], [9.53, 8.482, 6.278], [0.432, 0.506, 7.607], [6.58, 5.996, 5.992], [1.726, 0.815, 5.33], [1.94, 7.617, 10.673], [4.114, 5.325, 6.926], [0.811, 6.047, 8.619], [7.326, 1.817, 5.654], [7.671, 7.736, 11.411], [4.071, 9.67, 12.194], [4.296, 0.68, 11.6], [4.666, 8.289, 11.569], [1.43, 6.865, 7.367], [7.013, 1.92, 11.71], [1.761, 5.754, 6.216], [8.192, 4.701, 11.585], [0.701, 4.264, 10.518], [8.563, 4.352, 5.383], [1.809, 5.437, 12.463], [5.712, 1.647, 7.767], [4.32, 8.316, 9.974], [5.797, 2.002, 6.196], [8.753, 8.775, 12.102], [2.737, 7.598, 7.997], [9.898, 2.016, 5.688], [8.22, 3.08, 20.857], [9.694, 10.079, 22.241], [0.046, 1.376, 15.13], [9.695, 3.079, 22.242], [1.856, 8.329, 21.138], [1.393, 8.344, 19.059], [0.489, 4.827, 22.609], [2.969, 6.579, 20.854], [2.797, 5.045, 15.195], [5.69, 6.581, 20.66], [8.548, 1.331, 22.67], [3.297, 4.829, 22.668], [8.218, 6.582, 20.858], [1.678, 1.49, 18.993], [0.249, 10.145, 15.958], [0.156, 6.418, 18.565], [0.489, 8.33, 22.612], [6.998, 1.311, 19.014], [5.689, 10.08, 20.66], [5.828, 10.177, 18.46], [6.614, 4.904, 19.038], [8.179, 5.272, 16.686], [0.443, 3.079, 20.654], [5.737, 1.329, 22.617], [2.971, 3.08, 20.853], [8.549, 8.332, 22.67], [4.443, 3.078, 22.244], [1.646, 9.591, 14.52], [7.106, 1.331, 21.145], [3.296, 1.33, 22.667], [4.517, 1.287, 18.862], [4.546, 8.567, 18.57], [7.108, 4.83, 21.144], [4.592, 0.097, 16.742], [0.283, 2.985, 18.521], [3.73, 10.106, 15.021], [0.44, 10.078, 20.655], [1.477, 6.636, 17.116], [0.441, 6.58, 20.655], [8.55, 4.832, 22.669], [2.874, 8.135, 17.563], [7.104, 8.331, 21.147], [1.858, 4.828, 21.138], [7.248, 9.476, 17.006], [5.871, 2.986, 18.534], [7.388, 9.635, 15.092], [7.126, 3.343, 17.024], [4.44, 10.079, 22.245], [9.556, 1.838, 17.588], [1.567, 4.781, 18.98], [3.941, 6.281, 17.911], [5.811, 6.762, 18.486], [1.857, 1.33, 21.138], [9.694, 6.58, 22.241], [7.092, 8.376, 19.067], [5.738, 4.829, 22.614], [8.821, 3.785, 15.297], [4.441, 6.578, 22.244], [5.692, 3.079, 20.66], [3.095, 1.478, 17.486], [1.551, 3.1, 16.877], [6.566, 6.398, 16.719], [3.296, 8.329, 22.666], [9.634, 4.685, 18.091], [0.488, 1.33, 22.609], [8.98, 7.095, 17.712], [9.404, 8.818, 15.07], [7.769, 0.968, 15.113], [2.78, 4.868, 17.092], [2.968, 10.08, 20.854], [8.217, 10.08, 20.857], [5.736, 8.329, 22.619], [1.373, 2.619, 15.028], [8.442, 2.243, 16.192], [9.16, 6.088, 15.014], [0.988, 7.001, 14.409], [5.548, 9.605, 14.396], [8.431, 8.627, 17.889], [9.857, 9.524, 17.886], [3.306, 8.15, 15.576], [10.005, 7.339, 14.808], [9.629, 4.695, 14.41], [0.348, 9.584, 19.051], [1.97, 8.101, 14.709], [2.937, 1.56, 15.241], [3.939, 6.969, 12.196], [4.125, 3.375, 17.515], [2.034, 10.074, 17.065], [1.672, 5.558, 14.297]]}, "structure_after_r2SCAN": {"cell_angstrom": [10.5, 10.5, 28.0], "elements": "O O O Si O Si Si Si Si O O O Si O O Si O O Si O Si O O Si O Si O Si O Si O O O O O Si O O Si O Si O O O O O O Si O O O O O O O Si O Si Si Si Si O Si O O O O O Si O O O O Hf O Hf Hf O O O O O O O O O Hf Hf O O O Hf O Hf O O O O Hf O Hf O O O Hf O Hf Hf O O O O Hf Hf Hf O Hf Hf O Hf O O O Hf Hf Hf O O O Hf O Hf O O O O O O O O Hf O O O Ga Ga O O O Be O O Be Be Be Be O O O O Be", "tags": "10100111100101111100001100001000111111010101001000010001111010110101010022122122122221112121112222212211211121221221111211112212122111212111122211111111111111111", "positions_angstrom": [[3.046, 5.37, 10.077], [8.64, 5.703, 7.61], [2.186, 9.802, 9.252], [5.654, 4.928, 6.8], [6.681, 10.021, 8.91], [5.99, 0.951, 9.163], [0.735, 4.263, 12.234], [2.774, 6.348, 11.346], [1.667, 4.837, 9.332], [6.353, 4.644, 8.247], [8.553, 8.902, 7.492], [0.867, 2.639, 12.343], [1.719, 0.686, 8.591], [8.207, 0.811, 12.076], [7.676, 6.182, 11.862], [9.279, 10.223, 11.481], [4.613, 0.722, 9.993], [0.302, 0.157, 11.8], [2.967, 1.622, 6.022], [2.766, 3.223, 5.711], [8.082, 9.222, 8.989], [2.188, 3.916, 8.08], [7.906, 7.813, 9.781], [1.333, 1.379, 11.469], [8.873, 7.211, 5.463], [7.969, 4.474, 8.457], [9.904, 9.843, 5.451], [2.728, 4.519, 6.664], [9.656, 4.751, 12.427], [0.227, 0.651, 5.992], [0.451, 7.987, 6.832], [4.494, 1.259, 5.528], [7.414, 3.433, 12.141], [9.124, 10.116, 9.861], [8.419, 4.506, 9.988], [2.828, 8.351, 9.421], [1.34, 1.614, 9.858], [6.323, 8.365, 11.779], [8.563, 2.838, 6.069], [2.884, 1.27, 11.941], [8.208, 5.837, 6.039], [6.931, 1.9, 10.079], [2.876, 1.287, 7.616], [5.584, 1.472, 12.282], [8.455, 3.114, 7.683], [5.592, 3.574, 5.935], [0.801, 4.33, 14.085], [9.53, 8.482, 6.278], [0.432, 0.506, 7.607], [6.58, 5.996, 5.992], [1.726, 0.815, 5.33], [2.021, 7.635, 10.664], [4.114, 5.325, 6.926], [0.811, 6.047, 8.619], [7.326, 1.817, 5.654], [7.74, 7.718, 11.39], [4.155, 9.67, 12.156], [4.332, 0.69, 11.586], [4.758, 8.308, 11.507], [1.43, 6.865, 7.367], [7.055, 1.911, 11.705], [1.761, 5.754, 6.216], [8.265, 4.698, 11.582], [0.766, 4.284, 10.53], [8.563, 4.352, 5.383], [1.917, 5.484, 12.422], [5.712, 1.647, 7.767], [4.382, 8.351, 9.915], [5.797, 2.002, 6.196], [8.854, 8.73, 12.066], [2.737, 7.598, 7.997], [9.898, 2.016, 5.688], [8.386, 3.261, 20.831], [9.86, 10.26, 22.216], [0.218, 1.552, 15.122], [9.862, 3.26, 22.216], [2.022, 8.51, 21.113], [1.568, 8.529, 19.031], [0.656, 5.008, 22.583], [3.136, 6.76, 20.828], [2.92, 5.184, 15.158], [5.856, 6.762, 20.634], [8.714, 1.512, 22.644], [3.463, 5.01, 22.642], [8.384, 6.764, 20.832], [1.85, 1.668, 18.962], [0.407, 10.316, 15.937], [0.335, 6.601, 18.534], [0.655, 8.511, 22.586], [7.162, 1.488, 18.98], [5.855, 10.261, 20.635], [5.999, 10.349, 18.442], [6.794, 5.08, 19.01], [8.343, 5.438, 16.656], [0.609, 3.26, 20.628], [5.904, 1.51, 22.591], [3.138, 3.261, 20.828], [8.715, 8.513, 22.645], [4.609, 3.259, 22.218], [1.796, 9.755, 14.508], [7.273, 1.512, 21.12], [3.462, 1.511, 22.641], [4.688, 1.47, 18.843], [4.719, 8.734, 18.562], [7.274, 5.012, 21.118], [4.744, 0.247, 16.744], [0.449, 3.165, 18.498], [3.887, 10.282, 15.025], [0.606, 10.259, 20.629], [1.651, 6.826, 17.08], [0.607, 6.761, 20.629], [8.716, 5.013, 22.643], [3.052, 8.317, 17.543], [7.271, 8.512, 21.121], [2.025, 5.009, 21.113], [7.405, 9.631, 16.973], [6.044, 3.17, 18.512], [7.551, 9.775, 15.068], [7.304, 3.513, 17.009], [4.606, 10.26, 22.219], [9.732, 2.021, 17.566], [1.744, 4.972, 18.944], [4.122, 6.464, 17.851], [5.981, 6.935, 18.461], [2.023, 1.511, 21.112], [9.86, 6.761, 22.216], [7.277, 8.546, 19.037], [5.904, 5.01, 22.588], [8.927, 3.945, 15.235], [4.607, 6.759, 22.218], [5.859, 3.26, 20.634], [3.272, 1.664, 17.479], [1.718, 3.282, 16.862], [6.726, 6.556, 16.691], [3.462, 8.51, 22.64], [9.828, 4.863, 18.032], [0.655, 1.512, 22.584], [9.154, 7.26, 17.679], [9.572, 8.978, 15.032], [7.966, 1.095, 15.112], [2.948, 5.047, 17.064], [3.134, 10.261, 20.828], [8.384, 10.262, 20.832], [5.903, 8.51, 22.593], [1.55, 2.783, 15.026], [8.618, 2.412, 16.164], [9.335, 6.257, 14.971], [1.165, 7.162, 14.344], [5.704, 9.8, 14.372], [8.601, 8.792, 17.868], [10.015, 9.698, 17.88], [3.464, 8.316, 15.554], [10.178, 7.509, 14.754], [9.755, 4.851, 14.388], [0.52, 9.771, 19.033], [2.137, 8.27, 14.688], [3.118, 1.744, 15.22], [4.075, 6.956, 12.104], [4.301, 3.558, 17.487], [2.198, 10.252, 17.024], [1.802, 5.702, 14.266]]}, "run_times": ["melt and quench of 2 cells with the learned potential PET-MAD, 64 runs (161 atoms): 1,880 to 5,848 s each on 4 vCPUs (AMD EPYC, Intel Xeon).", "r²SCAN relaxation, 127 runs (161 atoms): 128 to 845 s each on 16 vCPUs (AMD EPYC, Intel Xeon).", "HSE06 single point, 4 runs (161 atoms): 317 to 617 s each on 16 vCPUs (AMD EPYC)."]}